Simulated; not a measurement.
{"formula": "AlAs", "crystal": "AlAs", "space_group": "F-43m", "property": "how much a point defect lowers the lattice thermal conductivity", "of": {"defect": "Cu on Al's site", "site": "4a (0, 0, 0)", "charge": -2, "unpaired_electrons": 0, "guest's_distance_from_that_site_in_r²SCAN_Å": 0.0, "masses_amu": {"Cu": 63.5, "Al": 27.0}, "1e20_per_cm3_as_percent_of_the_atoms": 0.23}, "series": ["Defects on Al's site in AlAs, at a charge of −2, as scatterers of heat", "Cu on Al's site in AlAs, at each charge, as a scatterer of heat", "Cu on Al's site in different crystals, at a charge of −2, as a scatterer of heat"], "method": {"programs": "VASP 6.6.1 for the forces, phono3py 4.13 for three-phonon scattering and the Boltzmann equation, FourPhonon 1.3 for four-phonon scattering, and our own scripts for the sum over the three lowest branches, isotope scattering (by Tamura's formula), relaxations, force constants and T-matrix", "steps": ["The defect's spin and starting structure were taken from a separate search of ours in VASP, among several structures. By that search's energies in r²SCAN, set against HSE06's band edges, this is its stable charge for Fermi levels from 1.44 to 2.09 eV above the valence-band top, in a gap of 2.09 eV.", "It was relaxed in r²SCAN in supercells of 64 and 216 sites, and from r²SCAN's structure in HSE06 and in PBEsol in 64, each at that method's own lattice constants, in a uniform background charge. Since one k-point can distort a defect in the small supercell, r²SCAN relaxed it there with 4 symmetric ones, and the force that one alone then leaves was taken out of the other two methods' relaxations. Its distances and stretching constants are given for the large supercell in r²SCAN, and for the small one in the other two.", "In each of those, force constants were calculated for the guest and its first neighbours, and for any far-moved or spin-bearing atoms and their neighbours, by moves of ±0.02 Å, with symmetry used for equivalent atoms. In r²SCAN's small supercell that was done for the nearest 17 atoms, out to about the second neighbours, and every method takes the outer ones' part from there. HSE06 and PBEsol take the change from the small supercell to the large one from r²SCAN. Further out, to about 11 Å, the change in the force constants comes from the defect's strain and the pure crystal's third-order constants.", "Each phonon's rate of scattering is the T-matrix's, which holds to all orders for one defect in an endless crystal (after Mingo and others, 2010). It's averaged over the defect's orientations, multiplied by the concentration, and added to the phonon's other rates. A rate that is given for a frequency is a weighted mean over the phonons within about 12% of it, each scaled to it as the fourth power (or within about 20% and as the square, for the pure crystal's). So near a sharp resonance it can be far from the rate at that very frequency. Mass and bonds interfere, so their separate parts don't add up to the whole. A resonance here is a frequency at which one scattering channel's phase shift rises through an odd multiple of π/2, where that channel scatters as strongly as it can. It may be sharp or very broad, and is counted only if the shift goes on by at least 0.1π before it falls back. The shifts are found with the crystal's spectrum smoothed over about 0.2% of its highest frequency, so a resonance that needs a sharper feature of that spectrum, such as a flat band's edge, isn't counted. In 200 tests on coarser grids of frequencies and wavevectors, 96% gave the same result within 3%. In the others the lowest resonance moved by up to 60%, or was found on only one grid.", "The pure crystal was relaxed in each method, at 0 K and with no thermal expansion. HSE06's was relaxed in r²SCAN with the hybrid's change in the forces and stress added, as found in a supercell of 64 atoms.", "Its harmonic force constants come from moving each atom by ±0.02 Å, in r²SCAN in a supercell of 216 atoms. HSE06's and PBEsol's are those, plus the method's own difference from r²SCAN in 64 atoms. Each supercell has one k-point, away from Γ, and a cutoff of 420 eV. The dipoles' long-range part has VASP's Born charges in PBEsol, and the electronic permittivity in r²SCAN from our DFT code. It's multiplied by 0.99 in HSE06 and 0.89 in PBEsol, as fitted to their distant force constants.", "Its third- and fourth-order constants were fitted to the forces in small, randomly shaken supercells, in r²SCAN and in PBEsol. HSE06 has no fit of its own. It takes r²SCAN's, with the third order multiplied by 1.01, the ratio of the two methods' cubic forces in one shaken supercell.", "The conductivity is the lattice's alone, with three-phonon, four-phonon and natural isotope scattering, and is a mean over directions unless one is named. Relaxation times were summed over a mesh of 29,791 wavevectors, except in the three lowest branches, which our own script summed over 6,000 distinct ones that crowd towards Γ. There the three- and four-phonon rates are interpolated, with the three-phonon ones near Γ calculated on meshes two and four times as fine. For longer waves than were calculated, both are taken to fall as the square of the frequency. What the full solution of the Boltzmann equation adds to the relaxation times' result was taken from a mesh of 9,261 wavevectors, and the tunnelling between branches was added."], "known_error": "This method missed our pass mark against measurements at 300 K. For 11 impurities that give few free carriers, r²SCAN's added thermal resistivity is typically off by a factor of 1.6, either way, where the mark was 1.5. The worst three are off by 2.5 to 3, and the conductivity itself typically by 22%. Of 21 pairs of their samples that differ clearly, 15 are in the right order. A twelfth impurity gave no result. It's much worse for dopants that give free carriers. For five in Si, 3C-SiC and GaN, the measured added resistivity is typically four times r²SCAN's, and can be far more, probably because the carriers' own scattering is left out. So these values aren't those of a crystal with that many free carriers. The change in the force constants is cut off beyond the nearest atoms, in every method alike. Against r²SCAN's own forces for a frozen sound wave, on ten dopants, that put the bonds' part of the scattering off by about 10% in the middle of the acoustic band, and by a typical factor of 1.5 (2.7 at worst) at the lowest frequencies tested, either way. Against published calculations of 12 defects, r²SCAN's added resistivity is within 40% for nine. For three shallow dopants it's about two to four times smaller than theirs, which we haven't explained."}, "results": {"r²SCAN": {"mean_conductivity_at_300_K_without_free_carriers_W_per_m_K": {"pure": 99.9, "1e17 per cm³": 99.6, "1e18 per cm³": 97.0, "1e19 per cm³": 79.8, "1e20 per cm³": 41.7, "1e21 per cm³": 17.1}, "defects_per_cm3_that_lower_it_by": {"a tenth": 3.9e+18, "half": 6e+19}, "with_1e20_defects_per_cm3": {"fall_at_300_K_percent": 58, "added_thermal_resistivity_at_300_K_m_K_per_kW": 14, "conductivity_at_300_K_with_part_of_the_scattering_W_per_m_K": {"the change of mass alone": 68.0, "the change of the bonds alone": 57.9}, "other_conductivities_W_per_m_K": {"at 200 K": {"pure": 173, "with_defects": 58.9}, "at 400 K": {"pure": 68.4, "with_defects": 33.0}, "at 600 K": {"pure": 39.9, "with_defects": 23.5}, "with boundaries that limit free paths to 20 nm, at 300 K": {"pure": 9.52, "with_defects": 6.89}, "with boundaries that limit free paths to 100 nm, at 300 K": {"pure": 27.6, "with_defects": 14.6}, "with boundaries that limit free paths to 1000 nm, at 300 K": {"pure": 68.7, "with_defects": 27.4}}, "below_which_half_of_the_heat_is_carried_by_relaxation_times_at_300_K": {"frequency_THz": {"pure": 2.5}, "free_path_nm": {"pure": 350}}, "mean_scattering_rates_of_phonons_at_300_K_per_ns": {"0.5 THz": {"by_the_defects": 0.01, "by_their_mass_alone": 0.0038, "by_their_bonds_alone": 0.0059, "in_the_pure_crystal": 1.0}, "1 THz": {"by_the_defects": 0.23, "by_their_mass_alone": 0.073, "by_their_bonds_alone": 0.1, "in_the_pure_crystal": 3.3}, "1.5 THz": {"by_the_defects": 2.5, "by_their_mass_alone": 0.52, "by_their_bonds_alone": 0.67, "in_the_pure_crystal": 4.8}, "2 THz": {"by_the_defects": 45, "by_their_mass_alone": 3.1, "by_their_bonds_alone": 4.1, "in_the_pure_crystal": 7.1}, "3 THz": {"by_the_defects": 65, "by_their_mass_alone": 19, "by_their_bonds_alone": 56, "in_the_pure_crystal": 18}, "4 THz": {"by_the_defects": 62, "by_their_mass_alone": 11, "by_their_bonds_alone": 49, "in_the_pure_crystal": 54}}}, "lowest_resonance": "none up to 4.5 THz, below which over 90% of the pure crystal's heat is carried", "the_guest's_neighbours": [{"to": "4 As", "distance_Å": 2.39, "stretching_constant_eV_per_Å2": 3.8}], "Al's_neighbours_in_the_pure_crystal": [{"to": "4 As", "distance_Å": 2.46, "stretching_constant_eV_per_Å2": 5.8}], "principal_stiffnesses_against_moving_that_atom_alone_eV_per_Å2": {"Cu": [5.4, 5.4, 5.4], "Al in the pure crystal": [10.1, 10.1, 10.1]}}, "HSE06": {"mean_conductivity_at_300_K_without_free_carriers_W_per_m_K": {"pure": 99.6, "1e17 per cm³": 99.2, "1e18 per cm³": 96.4, "1e19 per cm³": 79.0, "1e20 per cm³": 40.8, "1e21 per cm³": 16.2}, "defects_per_cm3_that_lower_it_by": {"a tenth": 3.7e+18, "half": 5.8e+19}, "with_1e20_defects_per_cm3": {"fall_at_300_K_percent": 59, "added_thermal_resistivity_at_300_K_m_K_per_kW": 14, "conductivity_at_300_K_with_part_of_the_scattering_W_per_m_K": {"the change of mass alone": 68.5, "the change of the bonds alone": 55.4}, "other_conductivities_W_per_m_K": {"at 200 K": {"pure": 173, "with_defects": 57.4}, "at 400 K": {"pure": 68.3, "with_defects": 32.5}, "at 600 K": {"pure": 40.2, "with_defects": 23.3}, "with boundaries that limit free paths to 20 nm, at 300 K": {"pure": 9.58, "with_defects": 6.82}, "with boundaries that limit free paths to 100 nm, at 300 K": {"pure": 27.6, "with_defects": 14.3}, "with boundaries that limit free paths to 1000 nm, at 300 K": {"pure": 68.2, "with_defects": 26.8}}, "below_which_half_of_the_heat_is_carried_by_relaxation_times_at_300_K": {"frequency_THz": {"pure": 2.5}, "free_path_nm": {"pure": 360}}, "mean_scattering_rates_of_phonons_at_300_K_per_ns": {"0.5 THz": {"by_the_defects": 0.012, "by_their_mass_alone": 0.0038, "by_their_bonds_alone": 0.0075, "in_the_pure_crystal": 1.1}, "1 THz": {"by_the_defects": 0.27, "by_their_mass_alone": 0.074, "by_their_bonds_alone": 0.13, "in_the_pure_crystal": 3.3}, "1.5 THz": {"by_the_defects": 3.0, "by_their_mass_alone": 0.53, "by_their_bonds_alone": 0.88, "in_the_pure_crystal": 4.5}, "2 THz": {"by_the_defects": 70, "by_their_mass_alone": 3.3, "by_their_bonds_alone": 6.1, "in_the_pure_crystal": 7.2}, "3 THz": {"by_the_defects": 64, "by_their_mass_alone": 19, "by_their_bonds_alone": 62, "in_the_pure_crystal": 19}, "4 THz": {"by_the_defects": 63, "by_their_mass_alone": 11, "by_their_bonds_alone": 51, "in_the_pure_crystal": 46}}}, "lowest_resonance": {"frequency_THz": 2.2}, "the_guest's_neighbours": [{"to": "4 As", "distance_Å": 2.4, "stretching_constant_eV_per_Å2": 3.7}], "Al's_neighbours_in_the_pure_crystal": [{"to": "4 As", "distance_Å": 2.46, "stretching_constant_eV_per_Å2": 5.9}], "principal_stiffnesses_against_moving_that_atom_alone_eV_per_Å2": {"Cu": [5.3, 5.3, 5.3], "Al in the pure crystal": [10.2, 10.2, 10.2]}}, "PBEsol": {"mean_conductivity_at_300_K_without_free_carriers_W_per_m_K": {"pure": 70.6, "1e17 per cm³": 70.5, "1e18 per cm³": 69.4, "1e19 per cm³": 61.3, "1e20 per cm³": 36.9, "1e21 per cm³": 15.7}, "defects_per_cm3_that_lower_it_by": {"a tenth": 7e+18, "half": 1.1e+20}, "with_1e20_defects_per_cm3": {"fall_at_300_K_percent": 48, "added_thermal_resistivity_at_300_K_m_K_per_kW": 13, "conductivity_at_300_K_with_part_of_the_scattering_W_per_m_K": {"the change of mass alone": 54.8, "the change of the bonds alone": 48.6}, "other_conductivities_W_per_m_K": {"at 200 K": {"pure": 122, "with_defects": 52.9}, "at 400 K": {"pure": 48.3, "with_defects": 28.6}, "at 600 K": {"pure": 28.2, "with_defects": 19.5}, "with boundaries that limit free paths to 20 nm, at 300 K": {"pure": 8.2, "with_defects": 6.16}, "with boundaries that limit free paths to 100 nm, at 300 K": {"pure": 21.5, "with_defects": 12.8}, "with boundaries that limit free paths to 1000 nm, at 300 K": {"pure": 47.8, "with_defects": 24.1}}, "below_which_half_of_the_heat_is_carried_by_relaxation_times_at_300_K": {"frequency_THz": {"pure": 2.1}, "free_path_nm": {"pure": 310}}, "mean_scattering_rates_of_phonons_at_300_K_per_ns": {"0.5 THz": {"by_the_defects": 0.015, "by_their_mass_alone": 0.0049, "by_their_bonds_alone": 0.0087, "in_the_pure_crystal": 1.4}, "1 THz": {"by_the_defects": 0.35, "by_their_mass_alone": 0.099, "by_their_bonds_alone": 0.15, "in_the_pure_crystal": 3.4}, "1.5 THz": {"by_the_defects": 5.3, "by_their_mass_alone": 0.81, "by_their_bonds_alone": 1.2, "in_the_pure_crystal": 5.1}, "2 THz": {"by_the_defects": 89, "by_their_mass_alone": 7.0, "by_their_bonds_alone": 12, "in_the_pure_crystal": 14}, "3 THz": {"by_the_defects": 53, "by_their_mass_alone": 13, "by_their_bonds_alone": 45, "in_the_pure_crystal": 35}, "4 THz": {"by_the_defects": 48, "by_their_mass_alone": 9.5, "by_their_bonds_alone": 43, "in_the_pure_crystal": 43}}}, "lowest_resonance": "none up to 4.4 THz, below which over 90% of the pure crystal's heat is carried", "the_guest's_neighbours": [{"to": "4 As", "distance_Å": 2.37, "stretching_constant_eV_per_Å2": 4.4}], "Al's_neighbours_in_the_pure_crystal": [{"to": "4 As", "distance_Å": 2.46, "stretching_constant_eV_per_Å2": 5.8}], "principal_stiffnesses_against_moving_that_atom_alone_eV_per_Å2": {"Cu": [6.1, 6.1, 6.1], "Al in the pure crystal": [9.6, 9.6, 9.6]}}}, "agreement": "At 300 K, 1e20 of these defects per cm³ lower the mean conductivity by 58% in r²SCAN, 59% in HSE06 and 48% in PBEsol. So the methods agree closely on the added resistivity, whose largest value is 1.12 times the smallest. Beside that of the Al that it replaces, the guest's mean stiffness is 46% lower in r²SCAN, 48% lower in HSE06 and 37% lower in PBEsol. In every method the change of the bonds alone scatters more than that of mass. The lowest resonance is at 2.2 THz in HSE06, but r²SCAN and PBEsol have none in the range that was searched.", "structure": {"host": {"cell_in_Å": {"r²SCAN": {"a": 5.677}, "HSE06": {"a": 5.676}, "PBEsol": {"a": 5.682}}, "sites_in_r²SCAN": [["Al", "4a", 0.0, 0.0, 0.0], ["As", "4c", 0.25, 0.25, 0.25]], "starting_structure": "a measured one from the Crystallography Open Database"}, "the_guest's_place_in_r²SCAN_as_fractions_of_the_cell": [0.0, 0.0, 0.0], "nearby_atoms_in_r²SCAN_in_Å_from_the_guest_with_x_along_a_and_y_in_the_plane_of_a_and_b": [["Cu", 0.0, 0.0, 0.0], ["As", 1.38, 1.38, 1.38], ["As", -1.38, -1.38, 1.38], ["As", -1.38, 1.38, -1.38], ["As", 1.38, -1.38, -1.38], ["Al", 2.8, 2.8, 0.05], ["Al", -2.8, -2.8, 0.05], ["Al", -2.8, 0.05, -2.8], ["Al", -0.05, 2.8, -2.8], ["Al", 2.8, 0.05, 2.8], ["Al", -0.05, -2.8, 2.8], ["Al", 2.8, -2.8, -0.05], ["Al", 0.05, -2.8, -2.8], ["Al", 2.8, -0.05, -2.8], ["Al", -2.8, 2.8, -0.05], ["Al", -2.8, -0.05, 2.8], ["Al", 0.05, 2.8, 2.8]]}, "notes": {"on all the methods": ["These values are for this defect alone, spread at random, with no clusters or precipitates. The higher concentrations may be far more than the crystal can dissolve.", "A charged defect comes with free carriers or with other defects that balance its charge, and their own scattering is left out, as is any heat that carriers conduct. For a shallow dopant, the free carriers can scatter more than the dopant does.", "The charge's pull on the ions is included only within the supercell. In 16 tests in r²SCAN, carrying it on to 11 Å by Coulomb's law typically raised the added resistivity by about 10% (from −4 to +21%), so it's probably a little low here, unless other charges screen that pull. The rates at the lowest frequencies typically rose by half, and at most nearly threefold, while some others fell. In 56 more tests it moved the lowest resonance by over 10% in about a tenth, and at most by a factor of two.", "Spin–orbit coupling is left out.", "In r²SCAN, the added resistivity at 1e20 per cm³ changes by 0.89% without the finest mesh of wavevectors, by relaxation times, and by 5% if the second neighbours' own force constants come from the strain alone.", "The pure crystal's own force constants and scattering rates were calculated once beforehand, in 100 core-hours, which the runs below leave out.", "VASP prints its BRMIX warning once in a charged cell's first, rough run, since that starts from neutral atoms' density. That one is harmless."]}, "run_times": ["r²SCAN relaxation in VASP, 2 runs (64 to 216 atoms): 727 to 2,284 s each on 32 vCPUs (Intel Xeon).", "r²SCAN relaxation in VASP (64 atoms): 219 s on 16 vCPUs (AMD EPYC).", "r²SCAN force constants in VASP (64 atoms): 747 s on 16 vCPUs (AMD EPYC).", "the change in the force constants, and the supercell's stability, 4 runs: 2 to 3 s each on 4 vCPUs (AMD EPYC, Intel Xeon).", "r²SCAN force constants in VASP, 2 runs (216 atoms): 1,736 to 2,472 s each on 32 vCPUs (AMD EPYC, Intel Xeon).", "the T-matrix, and the Boltzmann equation in phono3py, 3 runs: 257 to 403 s each on 16 vCPUs (AMD EPYC, Intel Xeon).", "the scattering's phase shifts, for any resonances, 3 runs: 74 to 90 s each on 16 vCPUs (AMD EPYC, Intel Xeon).", "HSE06 relaxation in VASP (64 atoms): 464 s on 16 vCPUs (AMD EPYC).", "HSE06 force constants in VASP (64 atoms): 1,406 s on 16 vCPUs (AMD EPYC).", "PBEsol relaxation in VASP (64 atoms): 85 s on 16 vCPUs (AMD EPYC).", "PBEsol force constants in VASP (64 atoms): 156 s on 16 vCPUs (AMD EPYC)."]}